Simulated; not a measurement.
{"step": "Mo(N(CH3)2)3(NH3)* → Mo(HN(CH3)2)(N(CH3)2)2(NH2)*", "face": "β-Mo₂N(001)", "about": "Part of a network of reactions for the thermal atomic layer deposition of Mo2N on itself. The slab was cut from the crystal at rev-vdW-DF2's lattice (a = 4.244, c = 7.987 Å), and is 10.3 Å thick, with its lowest 67% of atoms held and Mo and N outermost. In rev-vdW-DF2 it had the lowest surface energy of 12 endings with the film's own formula, of 8 low-index faces that aren't polar, each in its smallest cell. In rev-vdW-DF2's tests of this slab with Cl, CO and an adatom, a finer k-mesh than the energies' moved an energy of adsorption by up to 0.03 eV (1.3%), a wider cell (where the site was the same) by 0.01 eV (0.4%), and more held layers by 0.01 eV (0.6%), where the percentages are of those energies' mean size. In rev-vdW-DF2 3.5% of the bulk crystal's phonon modes are imaginary, down to 125i cm⁻¹, so it may distort, though this slab didn't. By that functional's static energies this ending would take up more N wherever the film is stable, so a lone fragment here binds to a face that would probably be partly covered. Vibrations are taken on a rigid slab, so by the reduced mass the stretch of a bond to one of its N, other than H's, can be a quarter or more too low. The film is taken to be this form of the crystal, though it may grow in another, or be amorphous.", "method": "Plane-wave PAW DFT in our DFT code. rev-vdW-DF2 made the structures and vibrations, from starts that learned potentials proposed, and r²SCAN+rVV10, optB88-vdW and RPBE are single points on those structures. optB88-vdW is close kin to rev-vdW-DF2, so their agreement shows little, and RPBE has no dispersion, so it binds large fragments too weakly. A star marks what is adsorbed. Each fragment is alone in its cell on a clean face, where a film that grows is crowded and rough. Energies are electronic, with no zero-point energy unless they say so. The slab is Mo108N54, with its lowest 108 atoms held, in a cell of 1.62 nm² by 27.5 Å, with a dipole correction. Its k-mesh is 2×2 shifted for structures and 2×2 shifted for energies, which are extrapolated from a Gaussian smearing of 0.2 eV. Each energy had a search for lower electronic states. rev-vdW-DF2's also tested for a magnet, and the other methods have spin only where it found one. Wavenumbers are with the slab held still, so by the reduced mass the stretch of a bond to one of its atoms is too low, by up to about half where that atom is much the lighter. Reactants and products are each at their lowest found, and apart, from runs that aren't among those timed here. Atoms count as bonded within 1.22 times the sum of their covalent radii plus 0.1 Å, and hollows of different stacking aren't told apart.", "search": "The learned potential PET-MAD began 18 scans and 40 guesses with the bonds half made, and refined the lowest, which it also tried at 24 other places. Another learned potential climbed from 32 copies of the lowest tops. DFT tried 1 of the lowest paths, and a lower one may exist. Moves between sites and conformers are taken to be faster than the step. One calculator jumped between all these structures, which is the likely cause of any warning on its trajectory's energy.", "known_errors": ["Against 15 barriers of small molecules on Ru, Rh, Ir and NiAl, derived from measurements (three are those of functionals that match molecular beams, one of them RPBE), the mean absolute error was 0.41 eV (46% of the mean size) in rev-vdW-DF2, 0.50 (55%) in r²SCAN+rVV10, 0.35 (39%) in optB88-vdW and 0.16 (18%) in RPBE. On average rev-vdW-DF2 put the 7 from the gas 0.56 eV (77%) too low, the 5 splittings on the surface 0.29 eV (31%) too low and the 3 recombinations 0.28 eV (22%) too high. In rev-vdW-DF2, 29 differences between them of over 0.2 eV (0.87 on average) were 58% off, and 86% had the right sign. So rev-vdW-DF2 missed our pass mark (0.2 eV and 25%, with differences under 50% off and 85% right in sign). RPBE met it. Trends between faces are barely tested. No measured case had a halogen, a precursor or a large ligand, or was on Mo or a silicide.", "In all 26 whole reactions that were checked against tabulated enthalpies (of metal halides, carbonyls and RuO₄), all four methods put the way from the gaseous precursor to the film too far uphill, by a mean 1.6 to 1.9 eV a molecule (47% to 57% of the mean size). Their spread doesn't show this error, and how it's shared among the steps is unknown.", "A random 162 steps were searched again on PET-MAD alone, about three times as hard and from another seed. In rev-vdW-DF2 its top was over 0.1 eV lower (about 14% of a typical barrier) in 24, and that much higher in 11. Only 10 of the lower ones were converged saddles that lead to the products, and those were at most 0.5 eV lower.", "As a test of the program alone, VASP made r²SCAN+rVV10 single points on the same structures for 1099 steps of smaller fragments without spin. Its barriers differed from our DFT code's by a mean 0.004 eV (0.6% of their mean size), and by at most 0.03."], "outcome": "On the lowest proposed path DFT couldn't converge this step's saddle, so the barrier is only an estimate, which may be too high or too low. The top is no stationary point: DFT relaxed it with its reacting coordinates held where PET-MAD's path was highest, and with springs on any other bond within the adsorbate that was about to part. ", "reaction_energy_eV": {"rev-vdW-DF2": -0.62, "r²SCAN+rVV10": -0.62, "optB88-vdW": -0.65, "RPBE": -0.85, "range": "0.23 eV, 34% of their mean size (0.03 eV without RPBE)", "signs": "agree"}, "in_rev-vdW-DF2": {"apart": {"Mo(N(CH3)2)3(NH3)*": "Mo to 4 Mo; N to 1 Mo (×3)", "Mo(HN(CH3)2)(N(CH3)2)2(NH2)*": "Mo to 4 Mo; N to 1 Mo (×3)"}, "at_the_top": {"bonds_to_the_slab_Å": {"Mo1–Mo(s)": [2.54, 2.75, 2.78, 3.15], "N6–Mo(s)": [2.17], "N15–Mo(s)": [2.34], "N24–Mo(s)": [2.17]}, "own_bonds_Å": {"Mo1–N6": 2.19, "C2–N6": 1.47, "N6–C7": 1.46, "Mo1–N15": 2.52, "C11–N15": 1.48, "N15–C16": 1.49, "Mo1–N24": 2.15, "C20–N24": 1.47, "N24–C25": 1.47, "Mo1–N29": 2.16, "Mo1–H31": 2.12, "N15–H31": 1.25}, "bader_charge_e": -0.55, "bader_charges_e": {"Mo1": 1.04, "C2": 0.29, "N6": -1.04, "C7": 0.3, "C11": 0.29, "N15": -1.08, "C16": 0.29, "C20": 0.32, "N24": -1.08, "C25": 0.3, "N29": -1.16}, "work_function_eV": {"clean": 4.16, "with_it": 3.25}, "d_band_centre_of_the_bonded_atoms_when_clean_eV": -0.31, "largest_move_of_a_slab_atom_Å": 0.16, "wavenumbers_cm-1": "1107i 51 64 69 92 102 134 142 157 165 170 175 194 213 232 236 248 257 266 279 280 289 309 311 334 365 373 421 457 461 469 485 501 519 578 613 645 866 895 907 987 990 1003 1043 1051 1054 1070 1089 1093 1103 1107 1112 1170 1178 1181 1350 1361 1365 1378 1387 1389 1400 1404 1407 1410 1414 1419 1420 1428 1429 1436 1442 1462 1482 1536 1632 2751 2797 2826 2841 2855 2867 2870 2873 2876 2903 2917 2919 2932 2946 2970 2996 3062 3124 3383 3470", "structure_Å": "Mo1 0.00 0.00 1.65; C2 2.89 -1.12 2.50; H3 3.98 -1.00 2.28; H4 2.55 -2.07 2.08; H5 2.79 -1.17 3.60; N6 2.16 0.03 1.94; C7 2.80 1.21 2.53; H8 3.88 1.24 2.23; H9 2.32 2.13 2.21; H10 2.80 1.17 3.63; C11 0.39 3.62 2.54; H12 0.61 3.63 3.63; H13 -0.16 4.54 2.28; H14 1.36 3.65 2.01; N15 -0.42 2.43 2.17; C16 -1.78 2.68 2.69; H17 -2.44 1.83 2.47; H18 -2.23 3.58 2.22; H19 -1.75 2.86 3.78; C20 0.30 -3.08 2.71; H21 -0.29 -4.01 2.79; H22 1.22 -3.32 2.16; H23 0.57 -2.75 3.73; N24 -0.49 -2.06 2.02; C25 -1.79 -1.99 2.71; H26 -2.41 -2.89 2.49; H27 -2.38 -1.12 2.37; H28 -1.64 -1.93 3.80; N29 0.03 0.42 3.76; H30 -0.78 0.15 4.33; H31 -0.10 1.59 3.05; H32 0.87 0.26 4.31; Mo(s) 1.76 0.01 -0.19; Mo(s) -2.49 0.03 -0.29; Mo(s) -0.44 -2.03 -0.15; Mo(s) -0.43 2.08 -0.15"}}, "notes": ["Past the top further bonds part, to give Mo(N(CH3)2)2(NH2)* + HN(CH3)2*, so the path doesn't end at the equation's products, and any backward rate follows only from detailed balance."], "run_times": ["a search for a fragment's poses with the learned potential PET-MAD (194 atoms): 1,858 s on 16 vCPUs (Intel Xeon).", "a search for a step's saddles with the learned potential PET-MAD (194 atoms): 2,654 s on 16 vCPUs (AMD EPYC).", "rev-vdW-DF2 search for a saddle and its ends in our DFT code, with the learned potential PET-MAD choosing the steps, 2 runs (194 atoms): 4,484 to 9,809 s each on 16 vCPUs (AMD EPYC, Intel Xeon).", "rev-vdW-DF2 relaxation of a slab in our DFT code (162 atoms): 446 s on 16 vCPUs (Intel Xeon).", "rev-vdW-DF2 single point on a slab in our DFT code, with a search for lower electronic states, 3 runs (162 to 194 atoms): 73 to 878 s each on 16 vCPUs (AMD EPYC, Intel Xeon).", "r²SCAN+rVV10 single point on a slab in our DFT code, with a search for lower electronic states, 2 runs (162 to 194 atoms): 229 to 1,007 s each on 16 vCPUs (AMD EPYC, Intel Xeon).", "optB88-vdW single point on a slab in our DFT code, with a search for lower electronic states, 2 runs (162 to 194 atoms): 88 to 210 s each on 16 vCPUs (Intel Xeon).", "RPBE single point on a slab in our DFT code, with a search for lower electronic states, 2 runs (162 to 194 atoms): 68 to 98 s each on 16 vCPUs (AMD EPYC, Intel Xeon).", "searches for saddles and their ends with a learned potential, and not DFT (194 atoms): 20 s on one shared H100.", "rev-vdW-DF2 force constants of an adsorbate by finite differences in our DFT code, 6 runs (194 atoms): 1,817 to 6,971 s each on 16 vCPUs (AMD EPYC, Intel Xeon)."]}